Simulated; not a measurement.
{"formula": "Ti3MnCu2Al3", "space_group": "P-62m", "property": "plasma frequency and Fermi velocity", "method": {"name": "r²SCAN", "program": "The DFT code and BoltzTraP2 26.3.1", "known_error": "In our tests on 28 metals, its plasma frequencies missed the measured ones by 13% in the median and were mostly too high, most of all in the magnets Fe and FeSn, at 1.7 and 2.6 times the measured."}, "notes": ["BoltzTraP2 interpolated the bands from 851 irreducible k-points. The sums over the Fermi surface are at 300 K, without spin–orbit coupling. The plasma frequency is Drude's, unscreened. All electrons are taken to have one mean free path λ, which isn't calculated. Correlations that make electrons heavier are left out."], "values": {"plasma_frequency_eV": 2.95, "rms_fermi_velocity_1e5_m_per_s": 2.73, "resistivity_times_mean_free_path_1e-16_ohm_m2": 17.2, "lowest_plasma_frequency_eV": 2.5, "highest_plasma_frequency_eV": 3.7, "resistivity_times_mean_free_path_along_best_axis_1e-16_ohm_m2": 12.2, "resistivity_times_mean_free_path_along_worst_axis_1e-16_ohm_m2": 21.6}, "structure": {"cell": {"a": 7.135, "c": 2.965}, "sites": [["Ti", "3f", 0.2658, 0, 0], ["Mn", "1b", 0, 0, 0.5], ["Cu", "2c", "1/3", "2/3", 0], ["Al", "3g", 0.6142, 0, 0.5]], "relaxed_in": "r²SCAN", "starting_structure": "a calculated one from the Alexandria database"}, "ground_state": {"method": "r²SCAN", "program": "dft", "energy_above_hull_meV_per_atom": 122, "magnetic_order": "none"}, "notes_on_the_results": {"notes": ["The plasma frequency is 2.50 eV in the ab plane and 3.70 along c, with a root mean square of 2.95. On their own k-mesh, these sums have 0.65 states per eV and atom at the Fermi level.", "The resistivity times λ is 21.6 × 10⁻¹⁶ Ω m² in the ab plane and 12.2 along c, with a harmonic mean of 17.2."]}, "run_times": {"this_property": ["r²SCAN single point with band energies, 2 runs (9 atoms, 468 k-points): 21 s (bands at 72 k-points) and 27 s (bands at 144 k-points) on 4 vCPUs (AMD EPYC).", "r²SCAN single point with band energies, 5 runs (9 atoms, 468 k-points): from 14 s to 17 s (both of those: bands at 320 k-points) on 16 vCPUs (AMD EPYC), summing to 77 s.", "BoltzTraP2, band interpolation and Boltzmann transport, 4 runs (9 atoms, 5 bands): from 3 s (72 irreducible k-points) to 8 s (851 irreducible k-points) on 4 vCPUs (AMD EPYC), summing to 19 s.", "Together these used 25 vCPU-minutes."]}}